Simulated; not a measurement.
{"formula": "Cs2W3O9(TeO3)", "space_group": "P6_3", "property": "relaxed structure and ground state", "method": {"name": "r²SCAN", "program": "dft", "spin_orbit_shift_from": {"band gap": "r²SCAN+SOC", "formation energy": "r²SCAN+SOC"}, "in_general": "The crystal is relaxed with density functional theory in a plane-wave PAW code, using r²SCAN, a meta-GGA functional, with spin. DFT starts from a learned potential's guess (PET-MAD or PET-OMat) where that lies near the starting structure, and from the starting structure too where the guess goes far. A few collinear magnetic orders are tried wherever a moment survives, and the relaxation keeps the starting symmetry unless such an order lowers it. All this is at 0 K, for perfectly ordered crystals, without zero-point energy, spin–orbit coupling, a Hubbard U or long-range dispersion forces."}, "caution": "Some of these results are doubtful; see the notes after them.", "values": {"volume_Å3_per_atom": 16.26, "density_g_per_cm3": 6.45, "formation_energy_eV_per_atom": -2.191, "cohesive_energy_eV_per_atom": 5.61, "band_gap_eV": 3.2, "least_direct_gap_eV": 3.2, "formation_energy_with_spin_orbit_eV_per_atom": -2.178, "band_gap_with_spin_orbit_eV": 2.98, "magnetic_order": "none"}, "structure": {"cell": {"a": 7.339, "c": 12.552}, "sites": [["Cs", "2b", "1/3", "2/3", 0], ["Cs", "2b", "1/3", "2/3", 0.3611], ["W", "6c", 0.147, 0.3382, 0.6664], ["Te", "2a", 0, 0, 0.431], ["O", "6c", 0.09, 0.5482, 0.6299], ["O", "6c", 0.1218, 0.2479, 0.1748], ["O", "6c", 0.1269, 0.8658, 0.5026], ["O", "6c", 0.1935, 0.3867, 0.8025]], "relaxed_in": "r²SCAN", "starting_structure": "a measured one from the Crystallography Open Database", "before_relaxation": {"space_group": "P6_3", "cell": {"a": 7.328, "c": 12.408}, "sites": [["Cs", "2b", "1/3", "2/3", 0], ["Cs", "2b", "1/3", "2/3", 0.3569], ["W", "6c", 0.1459, 0.3387, 0.6635], ["Te", "2a", 0, 0, 0.4269], ["O", "6c", 0.0883, 0.5483, 0.6253], ["O", "6c", 0.1226, 0.2493, 0.1731], ["O", "6c", 0.1284, 0.8664, 0.4988], ["O", "6c", 0.1942, 0.39, 0.8012]]}}, "measured": ["Measured at an unlisted temperature: a = 7.328 Å and c = 12.408 Å (Zhao et al., Crystal Growth & Design, 2015; COD 4513481). The relaxed volume is 1.5% larger. In the measured cell, the relaxed fractional coordinates put every atom within 0.04 Å of its measured place."], "notes_on_the_results": {"notes": ["Relaxed Cs₂W₃O₉(TeO₃): space group P6_3, 36 atoms in the primitive cell, 16.26 Å³ per atom, 6.45 g/cm³", "Neighbours: Cs1 has 15 O at 3.05 to 3.72 Å. Cs2 has 15 O (3 at 3.13 and 12 at 3.54 to 3.76 Å) [3 more O at 3.96 Å]. W has 6 O at 1.74 to 2.12 Å [WO₆ octahedron, uneven bonds, angles 80 to 100°]. Te has 3 O at 1.89 Å [TeO₃ trigonal pyramid]. O1 has 2 W at 1.85 and 2.03 Å (139° apart) and 1 Cs at 3.15 Å. O2 has 2 W at 1.84 and 2.03 Å (150° apart) and 2 Cs at 3.45 and 3.54 Å. O3 has 1 Te at 1.89 Å, 1 W at 2.12 Å (Te–O–W 132°) and 3 Cs (1 at 3.13, 1 at 3.67 and 1 at 3.72 Å). O4 has 1 W at 1.74 Å and 3 Cs (1 at 3.05 and 2 at 3.76 Å). The shortest W–W distance is 3.63 Å.", "Formation energy: −2.191 eV per atom, from bcc Cs (space group Im-3m), bcc W (space group Im-3m), trigonal Te (space group P3_121) and O₂ molecules.", "Magnetism: no moments survive from a start with parallel spins.", "Band gap (r²SCAN): 3.20 eV, direct, at Γ. The valence bands are as high at K, to within 0.01 eV.", "Band gap in r²SCAN, with spin–orbit coupling: 2.98 eV, against 3.20 eV without it. The edges weren't searched for, so the gap with it may be narrower. With it the gap is direct, or nearly so.", "In r²SCAN the coupling raises the formation energy by 0.013 eV per atom, to −2.178."], "on_the_method": {"caveats": ["The edges weren't searched for, so the gap with spin–orbit coupling may be narrower. With it the gap is direct, or nearly so."]}}, "run_times": {"this_calculation": ["The learned potential PET-MAD, first guess at the structure, which DFT may not use (36 atoms): 14 s on 4 vCPUs (Intel Xeon).", "r²SCAN single point, 2 runs (36 atoms, 18 k-points): 42 s and 1.8 min (spin-polarised) on 4 vCPUs (Intel Xeon).", "r²SCAN single point (36 atoms, 75 k-points): 14 s on 16 vCPUs (AMD EPYC).", "r²SCAN relaxation (36 atoms, 18 k-points, 7 steps): 29 s on 16 vCPUs (Intel Xeon).", "r²SCAN single point with band energies, 2 runs (36 atoms, 18 k-points): 15 s (bands at 8 k-points) and 16 s (bands at 24 k-points) on 16 vCPUs.", "r²SCAN+SOC single point with band energies (36 atoms, 18 k-points, bands at 11 k-points): 34 s on 16 vCPUs (AMD EPYC).", "Together these used 40 vCPU-minutes."]}}